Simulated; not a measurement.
{"formula": "Cs3Mn2I8", "space_group": "R-3m", "property": "magnetic ground state among collinear orders", "method": {"name": "r²SCAN+U+rVV10 (U = 1.7 eV on Mn)", "program": "dft", "known_error": "On oxides and halides with a U in our tests, it told rightly whether a magnet has a net moment or is an antiferromagnet in 158 of 184, missed measured ordered moments by 0.3 μB on average, and gave an order to 10 of 11 that really have none. Its competing phases and elements may have used any of our builds. Put on one zero, their energies agreed within 0.13 meV per atom in nine of ten, but about one magnetic run in fifty ended in another state."}, "notes": ["The moments are spins alone, and a site's is that within a sphere whose radius is about 0.4 of its atom's shortest bond.", "A label such as I2 counts that element's sites, in the structure's order.", "The values with spin–orbit coupling rest on a further run, with no atom moved and the spins started along c. All the others leave it out.", "The polarisation is averaged over about 0.1 eV."], "caution": "Some of these results are doubtful; see the notes after them.", "values": {"magnetic_order": "ferromagnetic", "kind_of_order_is_decided_in_this_method": false, "net_moment_μB_per_formula_unit": 9.0, "magnetisation_T": 0.18, "site_moments_μB": {"Mn": 4.39, "I2": -0.05}, "spin_polarisation_at_fermi_level_percent": 100, "whole_band_gap_of_the_insulating_spin_eV": 3.87, "with_spin_orbit": {"sizes_of_spin_moments_μB": {"Mn": 4.39}, "net_spin_moment_μB_per_formula_unit": 9.03}, "without_it_on_the_same_k_points": {"sizes_of_spin_moments_μB": {"Mn": 4.39}, "net_spin_moment_μB_per_formula_unit": 9.0}, "list_of_orders": [{"order": "parallel spins", "energy_meV_per_magnetic_atom": 0}, {"order": "spins opposed in all of the Mn–Mn pairs at 6.23 Å and all at 6.45 Å", "energy_meV_per_magnetic_atom": 0.1}, {"order": "spins opposed in all of the Mn–Mn pairs at 6.23 Å and none at 6.45 Å", "energy_meV_per_magnetic_atom": 0.1}, {"order": "spins opposed in none of the Mn–Mn pairs at 6.23 Å and all at 6.45 Å", "energy_meV_per_magnetic_atom": 0.2}]}, "structure": {"cell": {"a": 8.031, "c": 32.148}, "sites": [["Cs", "3a", 0, 0, 0], ["Cs", "6c", 0, 0, 0.2061], ["Mn", "6c", 0, 0, 0.4031], ["I", "6c", 0, 0, 0.3206], ["I", "18h", 0.1592, 0.8408, 0.1046]], "relaxed_in": "r²SCAN+U+rVV10 (U = 1.7 eV on Mn)", "starting_structure": "a calculated one from the Alexandria database"}, "ground_state": {"method": "r²SCAN+U+rVV10", "program": "dft", "energy_above_hull_meV_per_atom": 76}, "notes_on_the_results": {"notes": ["By their coarse meshes of k-points, the list's energies can be several meV off.", "The magnetic order is undecided, since the lowest states are too close to rank with confidence. One of them has opposed spins and no net moment, and the values are for another.", "This is the lowest state found from 11 collinear starts. The list's distances and energies, per Mn, are from rougher runs with fewer k-points, on the structure relaxed from parallel spins. With the full k-points, and relaxed only where that promised a gain, the best other state lies 0.3 meV per Mn higher. The list leaves out further states, from +51 up.", "The Mn ions lie on a symmetry axis and, by a rough count from the net moment, may have their d level partly filled. Uniform strains that split it led to no clearly lower state, but no run started from a Jahn–Teller distortion that alternates from ion to ion. So r²SCAN+U+rVV10 could have missed a gap that needs such a distortion, or an order of the orbitals or charges.", "The electrons with a U may settle in several states, and this is the lowest that a search found in this cell.", "It is a half-metal, with its gap in the minority spin.", "The crystal comes out as a metal with its U, which suits insulators: a U favours moments, and an order of charges or orbitals that would open a gap can be missed.", "Spin–orbit coupling takes the ground state's density of states at the Fermi level from 0.54 to 0.41 per eV per atom."]}}